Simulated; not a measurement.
{"formula": "HgCr2(P2O7)2", "space_group": "P-1", "property": "electric field gradients and quadrupole couplings", "method": {"name": "r²SCAN+U (U = 1 eV on Cr)", "program": "dft", "known_error": "These runs use the DFT code's usual PAW data, as the ground state did."}, "notes": ["The gradients are for atoms at rest. Vzz is the tensor's principal value of largest size. A coupling is the size of eQVzz/h, for the isotope's tabulated quadrupole moment Q (Stone, IAEA, INDC(NDS)-0833, 2021). A site's number counts its element's sites in the structure's order.", "Spin–orbit coupling is left out, which can move the gradients at and beside Hg. In our tests it moved some heavy elements' by next to nothing, and Bi's in Bi₂Se₃ by over half.", "We haven't compared a gradient at Hg with measurement, so the known error doesn't cover it.", "The gradients are those of the magnetic state, whose order, uneven filling of the orbitals or slight distortion can give a site a gradient or an asymmetry that the structure's symmetry forbids. Where it makes a site's atoms differ, the largest is given. An NQR line leaves out the hyperfine field of that order, which would split it.", "The remaining notes are on the crystal's structure and ground state.", "In our tests on oxides, the gap in r²SCAN with a U missed measured ones by 0.5 eV on average, and was about as often too wide as too narrow.", "r²SCAN+U can choose the wrong magnetic order, or give one to a crystal that really has none."], "values": {"sites": {"Hg": {"Vzz_1e21_V_per_m2": -40.7, "asymmetry": 0.65, "Vzz_axis": "towards a neighbouring O", "isotope": "201Hg", "quadrupole_coupling_size_MHz": 381, "highest_NQR_line_MHz": 203}, "Cr1": {"Vzz_1e21_V_per_m2": -2.2, "asymmetry": 0.58, "isotope": "53Cr", "quadrupole_coupling_size_MHz": 7.99, "highest_NQR_line_MHz": 4.21}, "Cr2": {"Vzz_1e21_V_per_m2": 6.01, "asymmetry": 0.52, "isotope": "53Cr", "quadrupole_coupling_size_MHz": 21.8, "highest_NQR_line_MHz": 11.4}, "P1": {"Vzz_1e21_V_per_m2": -4.97, "asymmetry": 0.73}, "P2": {"Vzz_1e21_V_per_m2": 6.55, "asymmetry": 0.4}, "O1": {"Vzz_1e21_V_per_m2": 9.48, "asymmetry": 0.23, "isotope": "17O", "quadrupole_coupling_size_MHz": 5.87, "highest_NQR_line_MHz": 1.74}, "O2": {"Vzz_1e21_V_per_m2": -12.2, "asymmetry": 0.46, "isotope": "17O", "quadrupole_coupling_size_MHz": 7.58, "highest_NQR_line_MHz": 2.19}, "O3": {"Vzz_1e21_V_per_m2": 8.86, "asymmetry": 0.63, "isotope": "17O", "quadrupole_coupling_size_MHz": 5.48, "highest_NQR_line_MHz": 1.54}, "O4": {"Vzz_1e21_V_per_m2": 12.9, "asymmetry": 0.47, "isotope": "17O", "quadrupole_coupling_size_MHz": 8.01, "highest_NQR_line_MHz": 2.31}, "O5": {"Vzz_1e21_V_per_m2": 9.87, "asymmetry": 0.19, "isotope": "17O", "quadrupole_coupling_size_MHz": 6.11, "highest_NQR_line_MHz": 1.82}, "O6": {"Vzz_1e21_V_per_m2": 10.1, "asymmetry": 0.22, "isotope": "17O", "quadrupole_coupling_size_MHz": 6.25, "highest_NQR_line_MHz": 1.86}, "O7": {"Vzz_1e21_V_per_m2": 8.78, "asymmetry": 0.66, "isotope": "17O", "quadrupole_coupling_size_MHz": 5.44, "highest_NQR_line_MHz": 1.52}}}, "structure": {"cell": {"a": 4.818, "b": 6.854, "c": 7.948, "alpha": 91.81, "beta": 93.12, "gamma": 105.8}, "sites": [["Hg", "1a", 0, 0, 0], ["Cr", "1b", 0, 0, 0.5], ["Cr", "1e", 0.5, 0.5, 0], ["P", "2i", 0.0257, 0.6349, 0.755], ["P", "2i", 0.3836, 0.762, 0.3054], ["O", "2i", 0.1201, 0.8185, 0.6544], ["O", "2i", 0.1384, 0.3112, 0.0896], ["O", "2i", 0.1747, 0.894, 0.306], ["O", "2i", 0.2093, 0.5348, 0.3519], ["O", "2i", 0.2693, 0.5507, 0.8104], ["O", "2i", 0.3733, 0.1905, 0.5618], ["O", "2i", 0.466, 0.7458, 0.1221]], "relaxed_in": "r²SCAN+U (U = 1 eV on Cr)", "starting_structure": "a guess, made by putting other elements into another crystal's structure, and relaxing or resizing it with learned potentials"}, "ground_state": {"method": "r²SCAN+U", "program": "dft", "energy_above_hull_meV_per_atom": 0, "magnetic_order": "antiferromagnetic"}, "run_times": {"this_property": ["r²SCAN+U single point with electric field gradients (42 atoms, 96 k-points, spin-polarised): 2.8 min on 16 vCPUs (Intel Xeon)."]}}